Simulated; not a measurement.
{"formula": "CaAlH5", "space_group": "P2_1/c", "property": "Bader charges", "method": {"name": "r²SCAN, with Bader's analysis of the density", "program": "our DFT code", "known_error": "In our tests on over 100 crystals, our DFT code's and VASP's mean charges of an element differed by 0.01 e in the median, and by about 0.3 e at most, in perchlorates, where our DFT code's match a calculation with all the electrons."}, "notes": ["Sites are numbered by element in the order of the structure's list, and are given only where an element's atoms differ by 0.05 e or more.", "A Bader charge is not an oxidation state: in a salt it's usually smaller, and in an alloy it also counts how the atoms share the space.", "Our own script averages the atoms' charges, and gives any maximum of the density on a bond between two like atoms of a non-metal or metalloid to those atoms.", "The remaining notes are on the crystal's structure and ground state.", "The gap in r²SCAN is typically 20 to 30% too narrow, by our tests."], "structure": {"cell": {"a": 8.309, "b": 6.901, "c": 12.346, "beta": 128.4}, "sites": [["Ca", "4e", 0.1595, 0.2296, 0.3497], ["Ca", "4e", 0.2815, 0.7693, 0.0433], ["Al", "4e", 0.2863, 0.2196, 0.6579], ["Al", "4e", 0.3059, 0.6921, 0.3106], ["H", "4e", 0.0612, 0.2137, 0.6308], ["H", "4e", 0.111, 0.7115, 0.1395], ["H", "4e", 0.1503, 0.5639, 0.3359], ["H", "4e", 0.1957, 0.6135, 0.8373], ["H", "4e", 0.2356, 0.057, 0.5381], ["H", "4e", 0.2281, 0.0979, 0.0461], ["H", "4e", 0.3842, 0.0296, 0.7875], ["H", "4e", 0.389, 0.1444, 0.3027], ["H", "4e", 0.4531, 0.6965, 0.7759], ["H", "4e", 0.4961, 0.6951, 0.4826]], "relaxed_in": "r²SCAN", "starting_structure": "a measured one from the Crystallography Open Database"}, "values": {"mean_charges_e": {"Ca": 1.53, "Al": 2.36, "H": -0.78}, "charges_of_unlike_sites_e": {"H1": -0.77, "H2": -0.76, "H3": -0.78, "H4": -0.77, "H5": -0.77, "H6": -0.77, "H7": -0.81, "H8": -0.76, "H9": -0.82, "H10": -0.77}, "mean_basin_volumes_Å3": {"Ca": 13.1, "Al": 4.5, "H": 10.3}}, "ground_state": {"method": "r²SCAN", "program": "our DFT code", "energy_above_hull_meV_per_atom": 0, "magnetic_order": "none"}, "run_times": {"this_property": ["Our DFT code, r²SCAN single point with Bader charges (56 atoms, 72 k-points): 20 s on 16 vCPUs (AMD EPYC)."]}}